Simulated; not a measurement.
{"formula": "SrNi2Sn", "space_group": "P6_3/mmc", "property": "orbital make-up of the electronic states", "method": {"name": "r²SCAN, with Löwdin's projections of the states", "program": "our DFT code", "known_error": "In our tests on 61 crystals, our DFT code and VASP agreed within 0.05 eV on a centre and 1 point on a share nine times in ten, but another choice of orbitals often changes a share by 10 to 60% of itself, and typically moves a centre by 0.1 eV, or by 0.3 for an early metal's d and 0.7 for a metal's p."}, "notes": ["Our DFT code projects the states on free atoms' orbitals, made orthogonal by Löwdin's method, and our own script averages over energy, so counts and shares are approximate.", "A shell's centre is the mean energy of the middle 80% of its filled states, over all its element's atoms, and its marks are the means around their 10% and 90% points. Its count includes its share of the bonds, so a formally empty shell has one too.", "Energies are from the Fermi level, and states are counted down to −12 eV, or −17 for Sn 5s and Sn 5p. A shell may have gaps between its marks, so its centre is a mean and needn't be a level. Weight in a distant band can pull a mark far out, and the centre too.", "Densities of states are of both spins, and are converged to about 5%, except beside narrow peaks and in dips. Those at the Fermi level are averaged over about 0.1 eV, so beside a steep edge they take in its tail.", "The rest of the states lies in shells that aren't named, such as most elements' outer s, or in no orbital, as between the atoms. Most metals' empty p shells aren't projected on, so their neighbours' counts and shares take in part of that weight.", "The empty d shell of Sr is projected on for the shares, and not for the counts.", "The d shell of Sr is wide enough to take in part of the neighbours' states, so its weight at the Fermi level can be too high.", "These states are calculated without spin–orbit coupling, which would split Sn 5p."], "structure": {"cell": {"a": 4.347, "c": 10.535}, "sites": [["Sr", "2c", "1/3", "2/3", 0.25], ["Ni", "4f", "1/3", "2/3", 0.5308], ["Sn", "2a", 0, 0, 0]], "relaxed_in": "r²SCAN", "starting_structure": "a calculated one from the Alexandria database"}, "values": {"filled_shells": {"Ni 3d": {"electrons_per_atom": 9.0, "centre_eV": -1.62, "lower_mark_eV": -2.9, "upper_mark_eV": -0.7}, "Sn 5s": {"electrons_per_atom": 1.5, "centre_eV": -8.17, "lower_mark_eV": -9.2, "upper_mark_eV": -4.6}, "Sn 5p": {"electrons_per_atom": 3.5, "centre_eV": -3.07, "lower_mark_eV": -5.0, "upper_mark_eV": -0.7}}, "states_at_the_fermi_level_per_eV_per_atom": 0.58, "mean_states_per_eV_per_atom_in_ranges_from_the_fermi_level": {"−1.5 to 0 eV": 1.48, "−0.3 to 0 eV": 0.62, "0 to 0.3 eV": 0.61, "0 to 1.5 eV": 0.54}, "shares_at_the_fermi_level_percent": {"Ni 3d": 56, "Sn 5p": 20, "Sr 4d": 12, "Sn 5s": 1, "the rest": 12}, "states_at_the_fermi_level_per_eV_per_atom_of_its_element": {"Sr 4d": 0.28, "Ni 3d": 0.65, "Sn 5s": 0.022, "Sn 5p": 0.46}}, "ground_state": {"method": "r²SCAN", "program": "our DFT code", "energy_above_hull_meV_per_atom": 77, "magnetic_order": "none"}, "notes_on_the_results": {"notes": ["Within 1.5 eV of the Fermi level the density of states, per eV and atom and averaged over about 0.1 eV, is highest (3.73) at −0.95 eV. It stays above half of that from −1.13 to −0.78 eV. Within 1.5 eV of the Fermi level it is lowest (0.43) at the upper end of that range."]}, "run_times": {"this_property": ["Our DFT code, r²SCAN single point with density of states, 2 runs (8 atoms, 400 k-points, 2,023-point k-mesh for the density of states): 56 to 57 s each on 4 vCPUs (Intel Xeon).", "Of these, the runs added for the analysis of the shells (methods run: r²SCAN) used 3.8 vCPU-minutes.", "Of these, the runs added for the analysis of the Fermi level (methods run: r²SCAN) used 3.7 vCPU-minutes.", "A calculation may also rest on runs that weren't added for it."]}}